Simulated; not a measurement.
{"material": "amorphous Ti₀.₈Mg₀.₂O₁.₅₄N₀.₁₇ on 4H-SiC", "family": "amorphous insulators on GaN and silicon carbide", "design": {"channel": "4H-SiC", "host": "Ti", "guest": "Mg", "share": 0.2, "nitrogen": 0.1}, "what": "one periodic stack of amorphous Ti₀.₈Mg₀.₂O₁.₅₄N₀.₁₇ and 4H-SiC(0001), with two interfaces", "formula": "Mg8Ti32C120H24N8O72Si120", "method": "Quenched from the melt with the learned potential PET-MAD, and partly relaxed in r²SCAN with the channel's inner planes held. The barriers use this stack's line-up, HSE06 edges for the channel, and dielectric-dependent PBE0 edges for the vibrating glass. The channel is two mirrored halves, whose backs are capped with hydrogen and face each other across a gap.", "check_against_measurements": {"summary": "Barriers for holes were compared with 18 photoemission values from three groups, mostly of simple oxides on GaN. A change of insulator within one group's values was 0.63 eV off, against 1.03 eV for predicting no change, but among the metal oxides alone it was hardly better than predicting no change. Barriers for electrons failed the same check (1.6 eV off, no better than no change), and oxynitrides, the interface's own dipole and the other properties are unchecked.", "properties": {"barrier for holes": {"bar": "missed, with an error in a change of 0.63 eV, where 0.5 was allowed and predicting no change gives 1.03", "least_change_taken_as_resolved": "0.65 eV"}}, "failed": {"barrier for electrons": "an error in a change of 1.63 eV, against a bar of 0.50 and 1.60 for predicting no change"}}, "known_limit": "Against 12 measured cases on GaN and SiC, ten of this method's conduction edges were within about 0.8 eV, as often high as low. MgO's was about 3 eV too low, and that of an oxide of Al and Ti 1.5 eV too high. So a change in the barrier for electrons between insulators was no better than predicting none.", "caveats": ["By our own rule, a cell is partly crystallised if its cations' strongest Bragg peak is over half a perfect crystal's. Glassy ones have 0.15 to 0.4 of it, and some lie between.", "The hybrid's gaps of these glasses can miss those of real films by about 2 eV either way. Silica's is 9.9 eV against a measured 8.9 (Afanas'ev and Stesmans, 2000), and MgO's barriers on GaN are 2.3 eV for holes and 0.1 for electrons, against a measured 1.2 and 2.8 (Supardan and colleagues, 2019)."], "quench_ps": 14.1, "partly_crystallised": false, "strongest_bragg_peak_of_the_cations": 0.382, "barriers_ev": {"electrons": -0.545, "holes": 1.516}, "r2scan_gap_at_one_k_point_ev": 1.554, "largest_force_left_ev_angstrom": 0.114, "structure_from_learned_potential": {"lattice_angstrom": [[9.228, 5.328, 0.0], [-9.228, 5.328, 0.0], [0.0, 0.0, 44.868]], "sites_fractional": [["Si", 0.9979, 0.5019, 0.6113], ["Si", 0.1676, 0.8369, 0.6103], ["Si", 0.9957, 0.0007, 0.6099], ["Si", 0.168, 0.3401, 0.6118], ["Si", 0.335, 0.6694, 0.6101], ["Si", 0.3321, 0.1668, 0.6115], ["Si", 0.4976, 0.5013, 0.6117], ["Si", 0.6659, 0.8382, 0.6108], ["Si", 0.4998, 0.0045, 0.6108], ["Si", 0.6662, 0.3357, 0.6111], ["Si", 0.8313, 0.6656, 0.611], ["Si", 0.8315, 0.1701, 0.6109], ["C", 0.1663, 0.6684, 0.5972], ["C", 0.3328, 0.0019, 0.5962], ["C", 0.1656, 0.1697, 0.5981], ["C", 0.3328, 0.5028, 0.5962], ["C", 0.4995, 0.8367, 0.5966], ["C", 0.4989, 0.3342, 0.5976], ["C", 0.6663, 0.6694, 0.5977], ["C", 0.8318, 0.0033, 0.5961], ["C", 0.6658, 0.1697, 0.5966], ["C", 0.8321, 0.5009, 0.5966], ["C", 0.9988, 0.8342, 0.5969], ["C", 0.9996, 0.336, 0.5972], ["Si", 0.1666, 0.6667, 0.5549], ["Si", 0.3334, 0.0004, 0.5546], ["Si", 0.1667, 0.1676, 0.5552], ["Si", 0.3331, 0.5004, 0.5547], ["Si", 0.4999, 0.8338, 0.5547], ["Si", 0.4998, 0.3333, 0.5552], ["Si", 0.6664, 0.6671, 0.5552], ["Si", 0.8329, 0.0006, 0.5545], ["Si", 0.6665, 0.1673, 0.5547], ["Si", 0.8329, 0.4999, 0.5547], ["Si", 0.9996, 0.8333, 0.5547], ["Si", 0.0, 0.3338, 0.555], ["C", 0.1667, 0.5, 0.5407], ["C", 0.3333, 0.8333, 0.5407], ["C", 0.1667, 1.0, 0.5407], ["C", 0.3333, 0.3333, 0.5407], ["C", 0.5, 0.6667, 0.5407], ["C", 0.5, 0.1667, 0.5407], ["C", 0.6667, 0.5, 0.5407], ["C", 0.8333, 0.8333, 0.5407], ["C", 0.6667, 1.0, 0.5407], ["C", 0.8333, 0.3333, 0.5407], ["C", 0.0, 0.6667, 0.5407], ["C", 0.0, 0.1667, 0.5407], ["Si", 0.1667, 0.5, 0.4985], ["Si", 0.3333, 0.8333, 0.4985], ["Si", 0.1667, 1.0, 0.4985], ["Si", 0.3333, 0.3333, 0.4985], ["Si", 0.5, 0.6667, 0.4985], ["Si", 0.5, 0.1667, 0.4985], ["Si", 0.6667, 0.5, 0.4985], ["Si", 0.8333, 0.8333, 0.4985], ["Si", 0.6667, 1.0, 0.4985], ["Si", 0.8333, 0.3333, 0.4985], ["Si", 0.0, 0.6667, 0.4985], ["Si", 0.0, 0.1667, 0.4985], ["C", 0.1667, 0.6667, 0.4845], ["C", 0.3333, 0.0, 0.4845], ["C", 0.1667, 0.1667, 0.4845], ["C", 0.3333, 0.5, 0.4845], ["C", 0.5, 0.8333, 0.4845], ["C", 0.5, 0.3333, 0.4845], ["C", 0.6667, 0.6667, 0.4845], ["C", 0.8333, 0.0, 0.4845], ["C", 0.6667, 0.1667, 0.4845], ["C", 0.8333, 0.5, 0.4845], ["C", 0.0, 0.8333, 0.4845], ["C", 0.0, 0.3333, 0.4845], ["Si", 0.1667, 0.6667, 0.4424], ["Si", 0.3333, 0.0, 0.4424], ["Si", 0.1667, 0.1667, 0.4424], ["Si", 0.3333, 0.5, 0.4424], ["Si", 0.5, 0.8333, 0.4424], ["Si", 0.5, 0.3333, 0.4424], ["Si", 0.6667, 0.6667, 0.4424], ["Si", 0.8333, 0.0, 0.4424], ["Si", 0.6667, 0.1667, 0.4424], ["Si", 0.8333, 0.5, 0.4424], ["Si", 0.0, 0.8333, 0.4424], ["Si", 0.0, 0.3333, 0.4424], ["C", 1.0, 0.5, 0.4285], ["C", 0.1667, 0.8333, 0.4285], ["C", 0.0, 0.0, 0.4285], ["C", 0.1667, 0.3333, 0.4285], ["C", 0.3333, 0.6667, 0.4285], ["C", 0.3333, 0.1667, 0.4285], ["C", 0.5, 0.5, 0.4285], ["C", 0.6667, 0.8333, 0.4285], ["C", 0.5, 1.0, 0.4285], ["C", 0.6667, 0.3333, 0.4285], ["C", 0.8333, 0.6667, 0.4285], ["C", 0.8333, 0.1667, 0.4285], ["Si", 1.0, 0.5, 0.3863], ["Si", 0.1667, 0.8333, 0.3863], ["Si", 0.0, 0.0, 0.3863], ["Si", 0.1667, 0.3333, 0.3863], ["Si", 0.3333, 0.6667, 0.3863], ["Si", 0.3333, 0.1667, 0.3863], ["Si", 0.5, 0.5, 0.3863], ["Si", 0.6667, 0.8333, 0.3863], ["Si", 0.5, 1.0, 0.3863], ["Si", 0.6667, 0.3333, 0.3863], ["Si", 0.8333, 0.6667, 0.3863], ["Si", 0.8333, 0.1667, 0.3863], ["C", 0.1667, 0.6667, 0.3722], ["C", 0.3333, 0.0, 0.3722], ["C", 0.1667, 0.1667, 0.3722], ["C", 0.3333, 0.5, 0.3722], ["C", 0.5, 0.8333, 0.3722], ["C", 0.5, 0.3333, 0.3722], ["C", 0.6667, 0.6667, 0.3722], ["C", 0.8333, 0.0, 0.3722], ["C", 0.6667, 0.1667, 0.3722], ["C", 0.8333, 0.5, 0.3722], ["C", 0.0, 0.8333, 0.3722], ["C", 0.0, 0.3333, 0.3722], ["H", 0.1667, 0.6667, 0.3484], ["H", 0.3333, 0.0, 0.3484], ["H", 0.1667, 0.1667, 0.3484], ["H", 0.3333, 0.5, 0.3484], ["H", 0.5, 0.8333, 0.3484], ["H", 0.5, 0.3333, 0.3484], ["H", 0.6667, 0.6667, 0.3484], ["H", 0.8333, 0.0, 0.3484], ["H", 0.6667, 0.1667, 0.3484], ["H", 0.8333, 0.5, 0.3484], ["H", 0.0, 0.8333, 0.3484], ["H", 0.0, 0.3333, 0.3484], ["Si", 0.0024, 0.5008, 0.0011], ["Si", 0.1664, 0.8344, 0.0009], ["Si", 0.0039, 0.0024, 0.0001], ["Si", 0.1695, 0.3349, 1.0], ["Si", 0.3355, 0.6706, 0.0015], ["Si", 0.3331, 0.1671, 0.9996], ["Si", 0.4999, 0.4994, 0.0007], ["Si", 0.6666, 0.8346, 0.9989], ["Si", 0.5037, 0.0062, 0.998], ["Si", 0.6668, 0.3345, 0.0007], ["Si", 0.8333, 0.6684, 0.0001], ["Si", 0.8418, 0.1706, 0.9997], ["C", 0.1676, 0.6688, 0.0147], ["C", 0.3348, 0.0015, 0.0132], ["C", 0.1693, 0.169, 0.0144], ["C", 0.3344, 0.5025, 0.0142], ["C", 0.501, 0.8387, 0.0136], ["C", 0.4994, 0.3326, 0.0143], ["C", 0.6667, 0.6667, 0.014], ["C", 0.8358, 0.0011, 0.0133], ["C", 0.6713, 0.1688, 0.0131], ["C", 0.8346, 0.5012, 0.0136], ["C", 0.0006, 0.8342, 0.0141], ["C", 0.0045, 0.3364, 0.0146], ["Si", 0.1669, 0.6672, 0.0566], ["Si", 0.3338, 0.0003, 0.0558], ["Si", 0.1672, 0.1671, 0.0562], ["Si", 0.3334, 0.5003, 0.0563], ["Si", 0.5004, 0.8349, 0.0557], ["Si", 0.4996, 0.333, 0.0562], ["Si", 0.6666, 0.6667, 0.0559], ["Si", 0.8337, 0.0001, 0.0556], ["Si", 0.6674, 0.1665, 0.0557], ["Si", 0.8333, 0.5001, 0.056], ["Si", 0.9999, 0.8336, 0.0562], ["Si", 0.0008, 0.3336, 0.0563], ["C", 0.1667, 0.5, 0.07], ["C", 0.3333, 0.8333, 0.07], ["C", 0.1667, 1.0, 0.07], ["C", 0.3333, 0.3333, 0.07], ["C", 0.5, 0.6667, 0.07], ["C", 0.5, 0.1667, 0.07], ["C", 0.6667, 0.5, 0.07], ["C", 0.8333, 0.8333, 0.07], ["C", 0.6667, 1.0, 0.07], ["C", 0.8333, 0.3333, 0.07], ["C", 0.0, 0.6667, 0.07], ["C", 0.0, 0.1667, 0.07], ["Si", 0.1667, 0.5, 0.1122], ["Si", 0.3333, 0.8333, 0.1122], ["Si", 0.1667, 1.0, 0.1122], ["Si", 0.3333, 0.3333, 0.1122], ["Si", 0.5, 0.6667, 0.1122], ["Si", 0.5, 0.1667, 0.1122], ["Si", 0.6667, 0.5, 0.1122], ["Si", 0.8333, 0.8333, 0.1122], ["Si", 0.6667, 1.0, 0.1122], ["Si", 0.8333, 0.3333, 0.1122], ["Si", 0.0, 0.6667, 0.1122], ["Si", 0.0, 0.1667, 0.1122], ["C", 0.1667, 0.6667, 0.1263], ["C", 0.3333, 0.0, 0.1263], ["C", 0.1667, 0.1667, 0.1263], ["C", 0.3333, 0.5, 0.1263], ["C", 0.5, 0.8333, 0.1263], ["C", 0.5, 0.3333, 0.1263], ["C", 0.6667, 0.6667, 0.1263], ["C", 0.8333, 0.0, 0.1263], ["C", 0.6667, 0.1667, 0.1263], ["C", 0.8333, 0.5, 0.1263], ["C", 0.0, 0.8333, 0.1263], ["C", 0.0, 0.3333, 0.1263], ["Si", 0.1667, 0.6667, 0.1684], ["Si", 0.3333, 0.0, 0.1684], ["Si", 0.1667, 0.1667, 0.1684], ["Si", 0.3333, 0.5, 0.1684], ["Si", 0.5, 0.8333, 0.1684], ["Si", 0.5, 0.3333, 0.1684], ["Si", 0.6667, 0.6667, 0.1684], ["Si", 0.8333, 0.0, 0.1684], ["Si", 0.6667, 0.1667, 0.1684], ["Si", 0.8333, 0.5, 0.1684], ["Si", 0.0, 0.8333, 0.1684], ["Si", 0.0, 0.3333, 0.1684], ["C", 1.0, 0.5, 0.1823], ["C", 0.1667, 0.8333, 0.1823], ["C", 0.0, 0.0, 0.1823], ["C", 0.1667, 0.3333, 0.1823], ["C", 0.3333, 0.6667, 0.1823], ["C", 0.3333, 0.1667, 0.1823], ["C", 0.5, 0.5, 0.1823], ["C", 0.6667, 0.8333, 0.1823], ["C", 0.5, 1.0, 0.1823], ["C", 0.6667, 0.3333, 0.1823], ["C", 0.8333, 0.6667, 0.1823], ["C", 0.8333, 0.1667, 0.1823], ["Si", 1.0, 0.5, 0.2245], ["Si", 0.1667, 0.8333, 0.2245], ["Si", 0.0, 0.0, 0.2245], ["Si", 0.1667, 0.3333, 0.2245], ["Si", 0.3333, 0.6667, 0.2245], ["Si", 0.3333, 0.1667, 0.2245], ["Si", 0.5, 0.5, 0.2245], ["Si", 0.6667, 0.8333, 0.2245], ["Si", 0.5, 1.0, 0.2245], ["Si", 0.6667, 0.3333, 0.2245], ["Si", 0.8333, 0.6667, 0.2245], ["Si", 0.8333, 0.1667, 0.2245], ["C", 0.1667, 0.6667, 0.2385], ["C", 0.3333, 0.0, 0.2385], ["C", 0.1667, 0.1667, 0.2385], ["C", 0.3333, 0.5, 0.2385], ["C", 0.5, 0.8333, 0.2385], ["C", 0.5, 0.3333, 0.2385], ["C", 0.6667, 0.6667, 0.2385], ["C", 0.8333, 0.0, 0.2385], ["C", 0.6667, 0.1667, 0.2385], ["C", 0.8333, 0.5, 0.2385], ["C", 0.0, 0.8333, 0.2385], ["C", 0.0, 0.3333, 0.2385], ["H", 0.1667, 0.6667, 0.2624], ["H", 0.3333, 0.0, 0.2624], ["H", 0.1667, 0.1667, 0.2624], ["H", 0.3333, 0.5, 0.2624], ["H", 0.5, 0.8333, 0.2624], ["H", 0.5, 0.3333, 0.2624], ["H", 0.6667, 0.6667, 0.2624], ["H", 0.8333, 0.0, 0.2624], ["H", 0.6667, 0.1667, 0.2624], ["H", 0.8333, 0.5, 0.2624], ["H", 0.0, 0.8333, 0.2624], ["H", 0.0, 0.3333, 0.2624], ["N", 0.4757, 0.495, 0.6488], ["O", 0.6973, 0.5458, 0.7026], ["O", 0.9039, 0.8936, 0.8136], ["O", 0.7359, 0.5921, 0.8025], ["O", 0.0754, 0.638, 0.7484], ["O", 0.1422, 0.965, 0.699], ["O", 0.3564, 0.4873, 0.9159], ["O", 0.8771, 0.1918, 0.9639], ["O", 0.9888, 0.8616, 0.9145], ["Ti", 0.6406, 0.7585, 0.8803], ["Mg", 0.5033, 0.6719, 0.941], ["O", 0.9716, 0.9839, 0.6464], ["Ti", 0.2546, 0.3362, 0.8249], ["O", 0.0368, 0.377, 0.907], ["O", 0.5042, 0.6945, 0.694], ["Mg", 0.4596, 0.2203, 0.8718], ["O", 0.3327, 0.1651, 0.9626], ["Ti", 0.3804, 0.8849, 0.8935], ["Ti", 0.5612, 0.5823, 0.7193], ["O", 0.5093, 0.0347, 0.9614], ["N", 0.4996, 0.0135, 0.6493], ["O", 0.3402, 0.8242, 0.8544], ["Mg", 0.0868, 0.0257, 0.786], ["Ti", 0.4665, 0.0597, 0.7385], ["Ti", 0.475, 0.7906, 0.7696], ["O", 0.5239, 0.4775, 0.7559], ["N", 0.8277, 0.1712, 0.6493], ["O", 0.5698, 0.9631, 0.7493], ["O", 0.1653, 0.1789, 0.9186], ["Ti", 0.5531, 0.1947, 0.9365], ["O", 0.8147, 0.2169, 0.8644], ["Ti", 0.9517, 0.2316, 0.7828], ["O", 0.2379, 0.6858, 0.9082], ["O", 0.0418, 0.7268, 0.8313], ["Ti", 0.4242, 0.1829, 0.8029], ["O", 0.464, 0.6488, 0.8658], ["O", 0.174, 0.3282, 0.9633], ["O", 0.3384, 0.8413, 0.692], ["Ti", 0.5948, 0.6133, 0.7852], ["N", 0.4961, 0.1439, 0.7001], ["O", 0.7638, 0.1071, 0.8086], ["O", 0.1573, 0.5118, 0.6973], ["Ti", 0.7748, 0.2956, 0.8301], ["O", 0.3285, 0.2774, 0.7923], ["O", 0.004, 0.8713, 0.7512], ["Ti", 0.82, 0.5193, 0.6796], ["O", 0.287, 0.9231, 0.7465], ["O", 0.3251, 0.2703, 0.8515], ["O", 0.4818, 0.4878, 0.9643], ["Ti", 0.3409, 0.0209, 0.6741], ["O", 0.993, 0.6757, 0.6947], ["Mg", 0.2351, 0.5122, 0.8875], ["O", 0.5243, 0.0808, 0.8881], ["O", 0.6514, 0.8253, 0.964], ["Ti", 0.7561, 0.9435, 0.8194], ["O", 0.8397, 0.4524, 0.8559], ["Ti", 0.1479, 0.0057, 0.933], ["Ti", 0.7088, 0.0691, 0.8917], ["Ti", 0.6638, 0.1865, 0.6748], ["O", 0.2165, 0.483, 0.8432], ["O", 0.1078, 0.3666, 0.7584], ["O", 0.4088, 0.5226, 0.8071], ["O", 0.1775, 0.1473, 0.7467], ["Ti", 0.8391, 0.6879, 0.9239], ["O", 0.0208, 0.5114, 0.9644], ["Ti", 0.3823, 0.6565, 0.8293], ["O", 0.3271, 0.6727, 0.9641], ["O", 0.9976, 0.5067, 0.6479], ["O", 0.6635, 0.6796, 0.9148], ["O", 0.8579, 0.0752, 0.9123], ["Ti", 0.347, 0.4992, 0.6719], ["O", 0.0253, 0.0088, 0.9641], ["Ti", 0.4954, 0.8434, 0.6744], ["O", 0.6661, 0.86, 0.6471], ["Ti", 0.1576, 0.5342, 0.7376], ["O", 0.8353, 0.6697, 0.9638], ["O", 0.3263, 0.1459, 0.6477], ["O", 0.8408, 0.8931, 0.7036], ["O", 0.6713, 0.0057, 0.6947], ["O", 0.6773, 0.3399, 0.6481], ["Mg", 0.9925, 0.8342, 0.669], ["O", 0.3407, 0.6762, 0.6475], ["Mg", 0.1616, 0.67, 0.6709], ["O", 0.1628, 0.8247, 0.9635], ["Mg", 0.3064, 0.3504, 0.7513], ["N", 0.6278, 0.7469, 0.7519], ["O", 0.725, 0.9429, 0.8602], ["Ti", 0.3498, 0.3437, 0.9357], ["N", 0.8853, 0.0641, 0.7552], ["Ti", 0.735, 0.9363, 0.7324], ["O", 0.3757, 0.4302, 0.7094], ["O", 0.7682, 0.7102, 0.8622], ["Mg", 0.0027, 0.3439, 0.6738], ["Ti", 0.0049, 0.2194, 0.9336], ["O", 0.8979, 0.3641, 0.7986], ["O", 0.9001, 0.5611, 0.912], ["Ti", 0.8676, 0.7164, 0.8292], ["Ti", 0.167, 0.6672, 0.9458], ["O", 0.3152, 0.7408, 0.799], ["O", 0.1683, 0.84, 0.6471], ["N", 0.5778, 0.7859, 0.8069], ["N", 0.2632, 0.0038, 0.8094], ["O", 0.8374, 0.6585, 0.6475], ["Ti", 0.8768, 0.397, 0.8933], ["O", 0.0648, 0.1986, 0.8091], ["O", 0.9981, 0.1637, 0.6947], ["O", 0.549, 0.8666, 0.9039], ["O", 0.7335, 0.2496, 0.9163], ["O", 0.5172, 0.1867, 0.7686], ["Ti", 0.1, 0.8071, 0.7309], ["Ti", 0.039, 0.0505, 0.7213], ["O", 0.6507, 0.3296, 0.9643], ["O", 0.5738, 0.2416, 0.832], ["O", 0.1722, 0.3622, 0.6481], ["O", 0.4748, 0.292, 0.914], ["Ti", 0.8429, 0.0242, 0.6699], ["Ti", 0.2304, 0.8305, 0.8215], ["O", 0.8183, 0.3511, 0.6943], ["O", 0.3467, 0.6348, 0.748], ["O", 0.2802, 0.9674, 0.9118]]}, "structure_after_r2scan": {"lattice_angstrom": [[9.228, 5.328, 0.0], [-9.228, 5.328, 0.0], [0.0, 0.0, 44.868]], "sites_fractional": [["Si", 0.997, 0.4994, 0.611], ["Si", 0.167, 0.8345, 0.6101], ["Si", 0.9948, 0.9975, 0.6097], ["Si", 0.1669, 0.3371, 0.6112], ["Si", 0.334, 0.6667, 0.6098], ["Si", 0.3312, 0.1639, 0.6115], ["Si", 0.4972, 0.499, 0.6116], ["Si", 0.6652, 0.8352, 0.6104], ["Si", 0.499, 0.0021, 0.6107], ["Si", 0.6659, 0.3334, 0.611], ["Si", 0.8309, 0.663, 0.6106], ["Si", 0.8311, 0.1673, 0.6106], ["C", 0.1656, 0.6662, 0.5972], ["C", 0.3323, 0.9998, 0.5962], ["C", 0.1649, 0.167, 0.5982], ["C", 0.3324, 0.5005, 0.5961], ["C", 0.4987, 0.8343, 0.5966], ["C", 0.4984, 0.3319, 0.5977], ["C", 0.6659, 0.6672, 0.5976], ["C", 0.8313, 0.0007, 0.596], ["C", 0.6654, 0.1676, 0.5966], ["C", 0.8313, 0.4985, 0.5965], ["C", 0.9985, 0.832, 0.5968], ["C", 0.999, 0.3339, 0.5971], ["Si", 0.1664, 0.6663, 0.5548], ["Si", 0.3334, 0.0, 0.5546], ["Si", 0.1665, 0.167, 0.5552], ["Si", 0.3331, 0.5, 0.5545], ["Si", 0.4997, 0.8335, 0.5546], ["Si", 0.4997, 0.3328, 0.5552], ["Si", 0.6664, 0.6667, 0.5551], ["Si", 0.8328, 0.0002, 0.5544], ["Si", 0.6664, 0.1668, 0.5547], ["Si", 0.8328, 0.4993, 0.5547], ["Si", 0.9996, 0.8329, 0.5547], ["Si", 0.9998, 0.3334, 0.5549], ["C", 0.1667, 0.5, 0.5407], ["C", 0.3333, 0.8333, 0.5407], ["C", 0.1667, 1.0, 0.5407], ["C", 0.3333, 0.3333, 0.5407], ["C", 0.5, 0.6667, 0.5407], ["C", 0.5, 0.1667, 0.5407], ["C", 0.6667, 0.5, 0.5407], ["C", 0.8333, 0.8333, 0.5407], ["C", 0.6667, 1.0, 0.5407], ["C", 0.8333, 0.3333, 0.5407], ["C", 0.0, 0.6667, 0.5407], ["C", 0.0, 0.1667, 0.5407], ["Si", 0.1667, 0.5, 0.4985], ["Si", 0.3333, 0.8333, 0.4985], ["Si", 0.1667, 1.0, 0.4985], ["Si", 0.3333, 0.3333, 0.4985], ["Si", 0.5, 0.6667, 0.4985], ["Si", 0.5, 0.1667, 0.4985], ["Si", 0.6667, 0.5, 0.4985], ["Si", 0.8333, 0.8333, 0.4985], ["Si", 0.6667, 1.0, 0.4985], ["Si", 0.8333, 0.3333, 0.4985], ["Si", 0.0, 0.6667, 0.4985], ["Si", 0.0, 0.1667, 0.4985], ["C", 0.1667, 0.6667, 0.4845], ["C", 0.3333, 0.0, 0.4845], ["C", 0.1667, 0.1667, 0.4845], ["C", 0.3333, 0.5, 0.4845], ["C", 0.5, 0.8333, 0.4845], ["C", 0.5, 0.3333, 0.4845], ["C", 0.6667, 0.6667, 0.4845], ["C", 0.8333, 0.0, 0.4845], ["C", 0.6667, 0.1667, 0.4845], ["C", 0.8333, 0.5, 0.4845], ["C", 0.0, 0.8333, 0.4845], ["C", 0.0, 0.3333, 0.4845], ["Si", 0.1667, 0.6667, 0.4424], ["Si", 0.3333, 0.0, 0.4424], ["Si", 0.1667, 0.1667, 0.4424], ["Si", 0.3333, 0.5, 0.4424], ["Si", 0.5, 0.8333, 0.4424], ["Si", 0.5, 0.3333, 0.4424], ["Si", 0.6667, 0.6667, 0.4424], ["Si", 0.8333, 0.0, 0.4424], ["Si", 0.6667, 0.1667, 0.4424], ["Si", 0.8333, 0.5, 0.4424], ["Si", 0.0, 0.8333, 0.4424], ["Si", 0.0, 0.3333, 0.4424], ["C", 1.0, 0.5, 0.4285], ["C", 0.1667, 0.8333, 0.4285], ["C", 0.0, 0.0, 0.4285], ["C", 0.1667, 0.3333, 0.4285], ["C", 0.3333, 0.6667, 0.4285], ["C", 0.3333, 0.1667, 0.4285], ["C", 0.5, 0.5, 0.4285], ["C", 0.6667, 0.8333, 0.4285], ["C", 0.5, 1.0, 0.4285], ["C", 0.6667, 0.3333, 0.4285], ["C", 0.8333, 0.6667, 0.4285], ["C", 0.8333, 0.1667, 0.4285], ["Si", 1.0, 0.5, 0.3863], ["Si", 0.1667, 0.8333, 0.3863], ["Si", 0.0, 0.0, 0.3863], ["Si", 0.1667, 0.3333, 0.3863], ["Si", 0.3333, 0.6667, 0.3863], ["Si", 0.3333, 0.1667, 0.3863], ["Si", 0.5, 0.5, 0.3863], ["Si", 0.6667, 0.8333, 0.3863], ["Si", 0.5, 1.0, 0.3863], ["Si", 0.6667, 0.3333, 0.3863], ["Si", 0.8333, 0.6667, 0.3863], ["Si", 0.8333, 0.1667, 0.3863], ["C", 0.1667, 0.6667, 0.3722], ["C", 0.3333, 0.0, 0.3722], ["C", 0.1667, 0.1667, 0.3722], ["C", 0.3333, 0.5, 0.3722], ["C", 0.5, 0.8333, 0.3722], ["C", 0.5, 0.3333, 0.3722], ["C", 0.6667, 0.6667, 0.3722], ["C", 0.8333, 0.0, 0.3722], ["C", 0.6667, 0.1667, 0.3722], ["C", 0.8333, 0.5, 0.3722], ["C", 0.0, 0.8333, 0.3722], ["C", 0.0, 0.3333, 0.3722], ["H", 0.1667, 0.6667, 0.3484], ["H", 0.3333, 0.0, 0.3484], ["H", 0.1667, 0.1667, 0.3484], ["H", 0.3333, 0.5, 0.3484], ["H", 0.5, 0.8333, 0.3484], ["H", 0.5, 0.3333, 0.3484], ["H", 0.6667, 0.6667, 0.3484], ["H", 0.8333, 0.0, 0.3484], ["H", 0.6667, 0.1667, 0.3484], ["H", 0.8333, 0.5, 0.3484], ["H", 0.0, 0.8333, 0.3484], ["H", 0.0, 0.3333, 0.3484], ["Si", 0.0021, 0.4994, 0.0007], ["Si", 0.1667, 0.8347, 0.0016], ["Si", 0.001, 0.0009, 0.9993], ["Si", 0.1689, 0.3318, 0.9992], ["Si", 0.3366, 0.6685, 0.0015], ["Si", 0.3335, 0.1646, 0.0003], ["Si", 0.4988, 0.4965, 0.9998], ["Si", 0.6653, 0.8312, 0.9986], ["Si", 0.5022, 0.0019, 0.9997], ["Si", 0.6664, 0.3321, 0.0011], ["Si", 0.8325, 0.6653, 0.0004], ["Si", 0.839, 0.1669, 0.0002], ["C", 0.168, 0.6677, 0.0144], ["C", 0.3343, 0.9998, 0.0142], ["C", 0.168, 0.1662, 0.014], ["C", 0.3337, 0.4998, 0.0137], ["C", 0.501, 0.8355, 0.014], ["C", 0.4994, 0.3315, 0.0143], ["C", 0.6657, 0.6639, 0.0136], ["C", 0.8339, 0.9982, 0.0134], ["C", 0.6706, 0.1668, 0.0137], ["C", 0.8346, 0.499, 0.0137], ["C", 0.9995, 0.8336, 0.0138], ["C", 0.0038, 0.3345, 0.0139], ["Si", 0.167, 0.6669, 0.0565], ["Si", 0.3335, 1.0, 0.0562], ["Si", 0.1668, 0.1666, 0.0559], ["Si", 0.3332, 0.4997, 0.056], ["Si", 0.5003, 0.8341, 0.056], ["Si", 0.4996, 0.333, 0.0562], ["Si", 0.6662, 0.666, 0.0557], ["Si", 0.8333, 0.9993, 0.0556], ["Si", 0.6675, 0.1663, 0.056], ["Si", 0.8333, 0.4995, 0.0561], ["Si", 0.9996, 0.8338, 0.0561], ["Si", 0.0009, 0.3335, 0.056], ["C", 0.1667, 0.5, 0.07], ["C", 0.3333, 0.8333, 0.07], ["C", 0.1667, 1.0, 0.07], ["C", 0.3333, 0.3333, 0.07], ["C", 0.5, 0.6667, 0.07], ["C", 0.5, 0.1667, 0.07], ["C", 0.6667, 0.5, 0.07], ["C", 0.8333, 0.8333, 0.07], ["C", 0.6667, 1.0, 0.07], ["C", 0.8333, 0.3333, 0.07], ["C", 0.0, 0.6667, 0.07], ["C", 0.0, 0.1667, 0.07], ["Si", 0.1667, 0.5, 0.1122], ["Si", 0.3333, 0.8333, 0.1122], ["Si", 0.1667, 1.0, 0.1122], ["Si", 0.3333, 0.3333, 0.1122], ["Si", 0.5, 0.6667, 0.1122], ["Si", 0.5, 0.1667, 0.1122], ["Si", 0.6667, 0.5, 0.1122], ["Si", 0.8333, 0.8333, 0.1122], ["Si", 0.6667, 1.0, 0.1122], ["Si", 0.8333, 0.3333, 0.1122], ["Si", 0.0, 0.6667, 0.1122], ["Si", 0.0, 0.1667, 0.1122], ["C", 0.1667, 0.6667, 0.1263], ["C", 0.3333, 0.0, 0.1263], ["C", 0.1667, 0.1667, 0.1263], ["C", 0.3333, 0.5, 0.1263], ["C", 0.5, 0.8333, 0.1263], ["C", 0.5, 0.3333, 0.1263], ["C", 0.6667, 0.6667, 0.1263], ["C", 0.8333, 0.0, 0.1263], ["C", 0.6667, 0.1667, 0.1263], ["C", 0.8333, 0.5, 0.1263], ["C", 0.0, 0.8333, 0.1263], ["C", 0.0, 0.3333, 0.1263], ["Si", 0.1667, 0.6667, 0.1684], ["Si", 0.3333, 0.0, 0.1684], ["Si", 0.1667, 0.1667, 0.1684], ["Si", 0.3333, 0.5, 0.1684], ["Si", 0.5, 0.8333, 0.1684], ["Si", 0.5, 0.3333, 0.1684], ["Si", 0.6667, 0.6667, 0.1684], ["Si", 0.8333, 0.0, 0.1684], ["Si", 0.6667, 0.1667, 0.1684], ["Si", 0.8333, 0.5, 0.1684], ["Si", 0.0, 0.8333, 0.1684], ["Si", 0.0, 0.3333, 0.1684], ["C", 1.0, 0.5, 0.1823], ["C", 0.1667, 0.8333, 0.1823], ["C", 0.0, 0.0, 0.1823], ["C", 0.1667, 0.3333, 0.1823], ["C", 0.3333, 0.6667, 0.1823], ["C", 0.3333, 0.1667, 0.1823], ["C", 0.5, 0.5, 0.1823], ["C", 0.6667, 0.8333, 0.1823], ["C", 0.5, 1.0, 0.1823], ["C", 0.6667, 0.3333, 0.1823], ["C", 0.8333, 0.6667, 0.1823], ["C", 0.8333, 0.1667, 0.1823], ["Si", 1.0, 0.5, 0.2245], ["Si", 0.1667, 0.8333, 0.2245], ["Si", 0.0, 0.0, 0.2245], ["Si", 0.1667, 0.3333, 0.2245], ["Si", 0.3333, 0.6667, 0.2245], ["Si", 0.3333, 0.1667, 0.2245], ["Si", 0.5, 0.5, 0.2245], ["Si", 0.6667, 0.8333, 0.2245], ["Si", 0.5, 1.0, 0.2245], ["Si", 0.6667, 0.3333, 0.2245], ["Si", 0.8333, 0.6667, 0.2245], ["Si", 0.8333, 0.1667, 0.2245], ["C", 0.1667, 0.6667, 0.2385], ["C", 0.3333, 0.0, 0.2385], ["C", 0.1667, 0.1667, 0.2385], ["C", 0.3333, 0.5, 0.2385], ["C", 0.5, 0.8333, 0.2385], ["C", 0.5, 0.3333, 0.2385], ["C", 0.6667, 0.6667, 0.2385], ["C", 0.8333, 0.0, 0.2385], ["C", 0.6667, 0.1667, 0.2385], ["C", 0.8333, 0.5, 0.2385], ["C", 0.0, 0.8333, 0.2385], ["C", 0.0, 0.3333, 0.2385], ["H", 0.1667, 0.6667, 0.2624], ["H", 0.3333, 0.0, 0.2624], ["H", 0.1667, 0.1667, 0.2624], ["H", 0.3333, 0.5, 0.2624], ["H", 0.5, 0.8333, 0.2624], ["H", 0.5, 0.3333, 0.2624], ["H", 0.6667, 0.6667, 0.2624], ["H", 0.8333, 0.0, 0.2624], ["H", 0.6667, 0.1667, 0.2624], ["H", 0.8333, 0.5, 0.2624], ["H", 0.0, 0.8333, 0.2624], ["H", 0.0, 0.3333, 0.2624], ["N", 0.4776, 0.4938, 0.6488], ["O", 0.694, 0.5336, 0.7009], ["O", 0.9061, 0.8805, 0.8126], ["O", 0.7298, 0.5724, 0.8016], ["O", 0.082, 0.6323, 0.7481], ["O", 0.1383, 0.957, 0.6989], ["O", 0.3494, 0.4771, 0.914], ["O", 0.8695, 0.1771, 0.9641], ["O", 0.0019, 0.8333, 0.9155], ["Ti", 0.6608, 0.7295, 0.8775], ["Mg", 0.5048, 0.6701, 0.9391], ["O", 0.969, 0.9774, 0.6462], ["Ti", 0.2614, 0.3173, 0.8233], ["O", 0.0153, 0.3384, 0.9085], ["O", 0.5039, 0.6892, 0.6941], ["Mg", 0.4738, 0.2084, 0.8716], ["O", 0.3368, 0.1594, 0.963], ["Ti", 0.3738, 0.8624, 0.8911], ["Ti", 0.5578, 0.5679, 0.7177], ["O", 0.5024, 0.0232, 0.9633], ["N", 0.4993, 0.0093, 0.6495], ["O", 0.3157, 0.7651, 0.8537], ["Mg", 0.0989, 0.0126, 0.7854], ["Ti", 0.4669, 0.0505, 0.7392], ["Ti", 0.4726, 0.7714, 0.7688], ["O", 0.5217, 0.4603, 0.7542], ["N", 0.8274, 0.1655, 0.6491], ["O", 0.5612, 0.9422, 0.7485], ["O", 0.1647, 0.1577, 0.9185], ["Ti", 0.5351, 0.1814, 0.9401], ["O", 0.7973, 0.183, 0.8662], ["Ti", 0.9565, 0.2171, 0.7816], ["O", 0.21, 0.6625, 0.9086], ["O", 0.0362, 0.6965, 0.8229], ["Ti", 0.4304, 0.1729, 0.805], ["O", 0.4883, 0.6249, 0.862], ["O", 0.1717, 0.3193, 0.9624], ["O", 0.3363, 0.8339, 0.6918], ["Ti", 0.5894, 0.594, 0.7835], ["N", 0.4964, 0.1349, 0.7005], ["O", 0.7718, 0.092, 0.8102], ["O", 0.156, 0.5054, 0.6967], ["Ti", 0.7849, 0.2782, 0.8301], ["O", 0.3329, 0.2593, 0.7903], ["O", 0.0006, 0.8571, 0.7513], ["Ti", 0.821, 0.5108, 0.6782], ["O", 0.285, 0.9202, 0.7462], ["O", 0.3443, 0.247, 0.8468], ["O", 0.4784, 0.4813, 0.9633], ["Ti", 0.342, 0.0159, 0.6736], ["O", 0.9927, 0.6689, 0.6945], ["Mg", 0.2032, 0.4828, 0.889], ["O", 0.5028, 0.034, 0.8759], ["O", 0.6491, 0.8192, 0.9638], ["Ti", 0.7536, 0.9232, 0.8194], ["O", 0.8758, 0.431, 0.8569], ["Ti", 0.155, 0.9871, 0.9332], ["Ti", 0.6902, 0.0349, 0.8923], ["Ti", 0.6634, 0.1803, 0.6751], ["O", 0.2251, 0.4578, 0.845], ["O", 0.1077, 0.3537, 0.7573], ["O", 0.3984, 0.5039, 0.8039], ["O", 0.17, 0.1338, 0.747], ["Ti", 0.8368, 0.6631, 0.9245], ["O", 0.021, 0.5141, 0.9639], ["Ti", 0.3824, 0.6352, 0.8301], ["O", 0.3314, 0.6712, 0.9639], ["O", 0.9952, 0.5022, 0.6477], ["O", 0.6694, 0.6697, 0.9151], ["O", 0.8405, 0.0425, 0.9131], ["Ti", 0.3452, 0.493, 0.6709], ["O", 0.0151, 0.012, 0.9626], ["Ti", 0.4936, 0.8359, 0.6741], ["O", 0.6645, 0.8549, 0.6469], ["Ti", 0.1562, 0.523, 0.7368], ["O", 0.8356, 0.6606, 0.9641], ["O", 0.326, 0.1416, 0.6478], ["O", 0.8402, 0.8841, 0.7029], ["O", 0.6711, 0.9989, 0.6946], ["O", 0.6778, 0.3351, 0.6482], ["Mg", 0.9915, 0.8277, 0.6686], ["O", 0.3392, 0.6711, 0.6473], ["Mg", 0.1606, 0.6651, 0.6704], ["O", 0.1649, 0.8307, 0.9642], ["Mg", 0.3041, 0.3372, 0.7499], ["N", 0.6279, 0.7306, 0.7509], ["O", 0.721, 0.9132, 0.8607], ["Ti", 0.344, 0.3355, 0.9347], ["N", 0.8769, 0.0527, 0.7541], ["Ti", 0.7299, 0.9207, 0.7313], ["O", 0.3715, 0.419, 0.7081], ["O", 0.7899, 0.6853, 0.8618], ["Mg", 0.0014, 0.337, 0.6733], ["Ti", 0.9912, 0.1718, 0.9364], ["O", 0.9003, 0.3453, 0.7972], ["O", 0.8522, 0.51, 0.9124], ["Ti", 0.8717, 0.7014, 0.8251], ["Ti", 0.1726, 0.6699, 0.947], ["O", 0.3182, 0.722, 0.798], ["O", 0.1683, 0.8364, 0.647], ["N", 0.5782, 0.7674, 0.8061], ["N", 0.2738, 0.9865, 0.8109], ["O", 0.8377, 0.6539, 0.6471], ["Ti", 0.8603, 0.3557, 0.8948], ["O", 0.0737, 0.1842, 0.8078], ["O", 0.9982, 0.1563, 0.6943], ["O", 0.5242, 0.8394, 0.9053], ["O", 0.6884, 0.1995, 0.9147], ["O", 0.5215, 0.1714, 0.7707], ["Ti", 0.0981, 0.7983, 0.7302], ["Ti", 0.0351, 0.0413, 0.7204], ["O", 0.6512, 0.3243, 0.9645], ["O", 0.5938, 0.2429, 0.832], ["O", 0.1712, 0.358, 0.6477], ["O", 0.4668, 0.2769, 0.9133], ["Ti", 0.8399, 0.0175, 0.6691], ["Ti", 0.2302, 0.8046, 0.8199], ["O", 0.8188, 0.3439, 0.6941], ["O", 0.3463, 0.618, 0.7467], ["O", 0.2988, 0.9644, 0.9145]]}, "definitions": "The barrier for holes is the channel's valence edge less the insulator's, and that for electrons is the insulator's conduction edge less the channel's. By our own rule, the glass's valence edge passes over one filled level for every 20 anions, which in oxides usually puts it 0.2 to 0.7 eV under the highest, and with nitrogen can put it further. Its conduction edge passes over up to as many empty levels that are spread over fewer than ten atoms.", "run_times": ["r²SCAN and HSE06 on the channel's crystal (8 atoms): 8 s on 16 vCPUs (Intel Xeon).", "melt, quench and vibrations of the glass with PET-MAD, 6 runs (109 atoms): 1,900 to 3,151 s each on 4 vCPUs (AMD EPYC).", "r²SCAN relaxation of the glass in the DFT code, 6 runs (109 atoms): 133 to 521 s each on 16 vCPUs (AMD EPYC, Intel Xeon).", "levels of the glass in the DFT code, once with HSE06 and twice with dielectric-dependent PBE0, 6 runs (109 atoms): 459 to 839 s each on 16 vCPUs (AMD EPYC, Intel Xeon).", "melt and quench of the insulator on the channel with PET-MAD, 10 runs (288 atoms): 642 to 1,975 s each on 16 vCPUs (AMD EPYC, Intel Xeon).", "r²SCAN relaxation of the stack in the DFT code, 10 runs (384 atoms): 192 to 685 s each on 16 vCPUs (AMD EPYC, Intel Xeon)."]}